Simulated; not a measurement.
{"formula": "HgInSeI", "space_group": "P3m1", "property": "relaxed structure and formation energy", "method": {"name": "r²SCAN+rVV10", "program": "dft", "known_error": "On layered crystals in our tests, it missed measured formation enthalpies by 0.08 eV per atom and volumes by 1.9% on average. Its competing phases and elements may have used any of our builds. Put on one zero, their energies agreed within 0.13 meV per atom in nine of ten, but about one magnetic run in fifty ended in another state."}, "notes": ["A learned potential took the relaxation's first steps, and DFT finished it. No distortion of lower symmetry was looked for, except any that an order of spins or orbitals brings, so the crystal may be unstable against one.", "The values with spin–orbit coupling rest on a further run, with no atom moved. All the others leave it out.", "The hull is built from a list of measured and predicted phases of these elements, in the same method. Most of those were relaxed by a learned potential and then loosely by DFT, which in a few left the potential's cell as it was.", "Our list of phases has no other structure of this formula, so none was compared.", "Without spin–orbit coupling, a narrow gap in r²SCAN+rVV10 of a compound of Sb, Te, Hg or Tl can be too wide as well as too narrow.", "With spin–orbit coupling a gap in r²SCAN+rVV10 is usually too narrow, so it needn't be nearer the real one than the gap without."], "structure": {"cell": {"a": 4.106, "c": 8.925}, "sites": [["Hg", "1a", 0, 0, 0], ["In", "1a", 0, 0, 0.2976], ["Se", "1b", "1/3", "2/3", 0.4328], ["I", "1c", "2/3", "1/3", 0.7971]], "relaxed_in": "r²SCAN+rVV10", "before_relaxation": {"source": "a calculated one from the Alexandria database", "space_group": "P3m1", "cell": {"a": 4.202, "c": 9.396}, "sites": [["Hg", "1a", 0, 0, 0], ["In", "1a", 0, 0, 0.2881], ["Se", "1b", "1/3", "2/3", 0.4162], ["I", "1c", "2/3", "1/3", 0.8088]]}}, "values": {"formation_energy_eV_per_atom": -0.473, "energy_above_hull_meV_per_atom": 20, "cohesive_energy_eV_per_atom": 2.36, "band_gap_eV": 0.98, "gap_is_direct": true, "least_direct_gap_eV": 0.98, "density_g_per_cm3": 6.64, "volume_Å3_per_atom": 32.58, "magnetic_order": "none", "formation_energy_with_spin_orbit_eV_per_atom": -0.473, "band_gap_with_spin_orbit_eV": 0.86, "least_direct_gap_with_spin_orbit_eV": 0.86, "dimensions_of_bonding": 2, "is_polar": true, "nearest_neighbours_Å": {"Hg–In": 2.66, "In–Se": 2.66, "Hg–I": 2.98}, "neighbours": {"Hg": "1 In at 2.66 Å and 3 I at 2.98 Å [HgI₃, with angles of 87°]", "In": "1 Hg at 2.66 Å and 3 Se at 2.66 Å [InSe₃, with angles of 101°]", "Se": "3 In at 2.66 Å", "I": "3 Hg at 2.98 Å"}, "lowest_mixture_of_other_formulas": [{"formula": "InSeI", "space_group": "I4_1/a", "share_of_atoms": 0.75, "formation_energy_eV_per_atom": -0.657, "structure_is_from": "the Materials Project"}, {"formula": "Hg", "share_of_atoms": 0.25}], "energy_above_that_mixture_meV_per_atom": 20}, "notes_on_the_results": {"notes": ["Through its 3 I, Hg shares corners with 6 Hg (Hg–I–Hg 87°). Through its 3 Se, In shares corners with 6 In (In–Se–In 101°).", "The strongest bonds, judged by their lengths, form layers, and the shortest contact between those is Se–I at 4.02 Å.", "The formation energy is relative to solid Hg, fcc In, trigonal Se and solid I₂.", "No moments survive from a start with parallel spins.", "The band gap is direct, at A."]}, "run_times": {"relaxation_and_ground_state": ["The learned potential PET-MAD, first guess at the structure, which DFT may not use (4 atoms): 13 s on 4 vCPUs (AMD EPYC).", "r²SCAN+rVV10 single point, 3 runs (4 atoms): from 6 s (75 k-points) to 15 s (576 k-points) on 4 vCPUs (Intel Xeon), summing to 32 s.", "r²SCAN+rVV10 relaxation, 2 runs (4 atoms): 16 s (405 k-points, 4 steps) and 19 s (196 k-points, 8 steps) on 4 vCPUs (Intel Xeon).", "r²SCAN+rVV10 single point with band energies, 3 runs (4 atoms, 72 k-points): from 6 s (bands at 29 k-points) to 12 s (bands at 82 k-points) on 4 vCPUs (Intel Xeon), summing to 26 s.", "r²SCAN+rVV10+SOC single point with band energies (4 atoms, 75 k-points, bands at 8 k-points): 13 s on 4 vCPUs (Intel Xeon).", "r²SCAN+rVV10+SOC single point with band energies (4 atoms, 75 k-points, with a search for the band edges over many further k-points): 19 s on 16 vCPUs (Intel Xeon).", "Together these used 13 vCPU-minutes."]}}